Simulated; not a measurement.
{"formula": "BiVO4", "space_group": "I4_1/amd", "property": "relaxed structure and ground state", "method": {"name": "vdW-DF-cx", "program": "VASP 6.6.1", "in_general": "The crystal is relaxed with density functional theory in VASP, a plane-wave PAW code, using vdW-DF-cx, a nonlocal van der Waals functional, with spin. DFT starts from a learned potential's guess (PET-MAD or PET-OMat) where that lies near the starting structure, and from the starting structure too where the guess goes far. A few collinear magnetic orders are tried wherever a moment survives, and the relaxation keeps the starting symmetry unless such an order lowers it. All this is at 0 K, for perfectly ordered crystals, without zero-point energy, spin–orbit coupling or a Hubbard U. VASP gives the energies, forces and stresses, and our own optimiser moves the atoms and the cell, with the stress corrected for the finite cutoff.", "caveats": ["Spin–orbit coupling, which is left out, may narrow this gap. In our tests on 266 insulators with bismuth, pooled over methods from PBE and r²SCAN to hybrids and G₀W₀, it took 0.45 eV off the gap in the median, and up to 1.7."]}, "structure": {"origin_choice": 2, "cell": {"a": 7.312, "c": 6.433}, "sites": [["Bi", "4a", 0, 0.75, 0.125], ["V", "4b", 0, 0.25, 0.375], ["O", "16h", 0, 0.0684, 0.2055]], "relaxed_in": "vdW-DF-cx", "starting_structure": "a measured one from the Crystallography Open Database", "before_relaxation": {"space_group": "I4_1/amd", "origin_choice": 2, "cell": {"a": 7.303, "c": 6.584}, "sites": [["Bi", "4a", 0, 0.75, 0.125], ["V", "4b", 0, 0.25, 0.375], ["O", "16h", 0, 0.072, 0.208]]}}, "values": {"volume_Å3_per_atom": 14.33, "density_g_per_cm3": 6.25, "formation_energy_eV_per_atom": -2.044, "band_gap_eV": 2.57, "least_direct_gap_eV": 2.57, "magnetic_order": "none"}, "measured": ["Measured at an unlisted temperature: a = 7.303 Å and c = 6.584 Å (Neues Jahrbuch für Mineralogie, Monatshefte, page 151, 1981; COD 9011741). The relaxed volume is 2.0% smaller. In the measured cell, the relaxed fractional coordinates put every atom within 0.04 Å of its measured place."], "notes_on_the_results": {"notes": ["Relaxed BiVO₄: space group I4_1/amd, 12 atoms in the primitive cell, 14.33 Å³ per atom, 6.25 g/cm³", "Neighbours: Bi has 8 O (4 at 2.38 and 4 at 2.51 Å) [distorted BiO₈ triangular dodecahedron]. V has 4 O at 1.72 Å [VO₄ tetrahedron, angles 101 to 114°]. O has 1 V at 1.72 Å and 2 Bi at 2.38 and 2.51 Å. The shortest Bi–V distance is 3.22 Å, Bi–Bi 3.99 Å and V–V 3.99 Å.", "Formation energy: −2.044 eV per atom, from rhombohedral Bi (space group R-3m), bcc V (space group Im-3m) and O₂ molecules.", "Magnetism: no moments survive from a start with parallel spins.", "Band gap (vdW-DF-cx): 2.57 eV, direct, at a point near k = (0.02, 0, 0.66). Spin–orbit coupling, which is left out, may narrow this gap. In our tests on 266 insulators with bismuth, pooled over methods from PBE and r²SCAN to hybrids and G₀W₀, it took 0.45 eV off the gap in the median, and up to 1.7. Here k is in the reciprocal axes of the conventional cell."]}, "run_times": {"this_calculation": ["VASP, vdW-DF-cx single point, 2 runs (12 atoms): 65 s (3×3×3 k-mesh, spin-polarised, light settings) and 66 s (5×5×5 k-mesh) on 16 vCPUs (AMD EPYC).", "The learned potential PET-OMat, finite-difference Hessian to precondition DFT's relaxation (12 atoms): 10 s on 4 vCPUs (AMD EPYC).", "VASP, vdW-DF-cx relaxation (12 atoms, 3×3×3 k-mesh, 4 steps): 2.3 min on 16 vCPUs (AMD EPYC).", "VASP, vdW-DF-cx single point with band energies (12 atoms, 4×4×4 k-mesh, bands at 197 k-points): 7.2 min on 16 vCPUs (AMD EPYC).", "Together these used 3.1 vCPU-hours."]}}